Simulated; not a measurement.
{"formula": "Na2GeO2(OH)2·5H2O", "space_group": "P2_1", "property": "spin–orbit splittings at the band edges", "method": {"name": "r²SCAN with spin–orbit coupling", "program": "dft", "known_error": "In our tests on 11 semiconductors with no atom heavier than tellurium, r²SCAN's split-off energies were typically 5% under the measured ones (in Carrier and Wei, arXiv:cond-mat/0403409), while its gaps are usually too narrow, and its spin splittings have had only one test against measurement (Sakano et al., arXiv:1205.3005)."}, "notes": ["The bands, and so the gap, were made self-consistent with spin–orbit coupling, with no atom moved.", "Coordinates of k are in the reciprocal axes of the conventional cell.", "The remaining notes are on the crystal's structure and ground state.", "The gap in r²SCAN+rVV10 is typically 20 to 30% too narrow, by our tests."], "values": {"r²SCAN_gap_without_the_coupling_eV": 4.92, "r²SCAN_gap_with_the_coupling_eV": 4.92, "valence_top_at": "zone-boundary point k = (0.5, 0, 0)", "conduction_bottom_at": "Γ", "valence_spin_splitting_meV": 0, "valence_spin_splitting_coefficient_α_eV_Å": "under 0.05", "conduction_spin_splitting_meV": 0, "conduction_spin_splitting_coefficient_α_eV_Å": "under 0.05"}, "structure": {"cell": {"a": 6.306, "b": 5.918, "c": 11.297, "beta": 101.85}, "sites": [["Na", "2a", 0.0654, 0, 0.1162], ["Na", "2a", 0.4212, 0.0243, 0.3601], ["Ge", "2a", 0.2093, 0.0417, 0.6313], ["O", "2a", 0.0507, 0.8841, 0.918], ["O", "2a", 0.0497, 0.0781, 0.3173], ["O", "2a", 0.0699, 0.5061, 0.396], ["O", "2a", 0.2544, 0.6802, 0.2213], ["O", "2a", 0.2686, 0.3218, 0.5921], ["O", "2a", 0.2988, 0.3583, 0.9212], ["O", "2a", 0.3296, 0.8428, 0.5435], ["O", "2a", 0.3451, 0.0129, 0.7797], ["O", "2a", 0.4278, 0.1508, 0.1545], ["H", "2a", 0.0495, 0.2388, 0.3418], ["H", "2a", 0.0693, 0.5035, 0.6551], ["H", "2a", 0.0667, 0.4825, 0.1226], ["H", "2a", 0.165, 0.9135, 0.8723], ["H", "2a", 0.1865, 0.3787, 0.511], ["H", "2a", 0.2, 0.611, 0.2893], ["H", "2a", 0.2208, 0.7468, 0.492], ["H", "2a", 0.3157, 0.2286, 0.8674], ["H", "2a", 0.3392, 0.2959, 1.0029], ["H", "2a", 0.3981, 0.6138, 0.2202], ["H", "2a", 0.4751, 0.5443, 0.876], ["H", "2a", 0.4796, 0.7865, 0.8182]], "relaxed_in": "r²SCAN+rVV10", "starting_structure": "a guess, made by putting other elements into another crystal's structure, and relaxing or resizing it with learned potentials"}, "ground_state": {"method": "r²SCAN+rVV10", "program": "dft", "energy_above_hull_meV_per_atom": 0, "magnetic_order": "none"}, "notes_on_the_results": {"notes": ["Without the coupling, neither edge is a threefold level that lies clear of the other bands, so no split-off energy is given.", "Spins at the valence edge: the band's two branches lie within 1 meV of each other. Near the zone-boundary point k = (0.5, 0, 0) they have no splitting that is linear in k, or one with a coefficient under 0.05 eV Å. The fit gives about 0.008, which is too small to be resolved here.", "Spins at the conduction edge: the band's two branches lie within 1 meV of each other. Near Γ they have no splitting that is linear in k, or one with a coefficient under 0.05 eV Å."]}, "run_times": {"this_property": ["r²SCAN single point (48 atoms, 24 k-points): 28 s on 4 vCPUs (Intel Xeon).", "r²SCAN single point (48 atoms, 96 k-points): 33 s on 16 vCPUs (Intel Xeon).", "r²SCAN single point with band energies, 2 runs (48 atoms, 24 k-points): 16 s (bands at 20 k-points) and 44 s (bands at 72 k-points) on 16 vCPUs (Intel Xeon).", "r²SCAN+SOC single point with band energies (48 atoms, 24 k-points, with a search for the band edges over many further k-points): 2.6 min on 16 vCPUs (Intel Xeon).", "Together these used 69 vCPU-minutes."]}}